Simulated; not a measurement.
{"formula": "Er3CuSiS7", "space_group": "P6_3", "property": "Raman spectrum", "method": {"name": "harmonic modes at Γ, from force constants, Born charges and Raman tensors by perturbation theory in r²SCAN, with Placzek's formula for a powder's areas at 532 nm and 300 K, off resonance", "program": "Our DFT code, with our own scripts for the modes, their symmetries and their areas", "known_error": "In our tests on 40 insulators, half of 110 measured Raman lines were met within 1.4%, and nine in ten within 7%; the line of largest area was the one that is measured strongest in 8 of 10 crystals (whose spectra we took from memory), and no efficiency was set against a measured one."}, "notes": ["Strongest means of largest area. Widths aren't calculated, and a narrow line may stand taller.", "Only a few kinds of bond are examined in naming a mode's motion, so it may also stretch others.", "Copper's filled 3d levels lie too high in r²SCAN, which often makes the gap far too narrow, so the electrons' response may be several times too large.", "Our tests of these vibrations against measurement had no crystal with a partly filled 4f shell in the core.", "Stability away from Γ wasn't calculated.", "The remaining notes are on the crystal's structure and ground state.", "Er is calculated as trivalent, with its 4f electrons held in the core, so their moment and levels are left out. Its PAW file is pslibrary's, regenerated with an added f projector that was set by agreement with VASP.", "r²SCAN puts Cu's and Ag's filled d levels too high, so such a compound's gap is typically 0.6 to 1.1 eV too narrow, and can close."], "caution": "Some of these results are doubtful; see the notes after them.", "structure": {"cell": {"a": 9.769, "c": 5.693}, "sites": [["Er", "6c", 0.1323, 0.358, 0], ["Cu", "2a", 0, 0, 0.4436], ["Si", "2b", "1/3", "2/3", 0.5891], ["S", "2b", "1/3", "2/3", 0.2196], ["S", "6c", 0.0982, 0.259, 0.4634], ["S", "6c", 0.1048, 0.581, 0.7393]], "relaxed_in": "r²SCAN", "starting_structure": "a calculated one from the Materials Project"}, "values": {"lines_allowed_by_symmetry": 34, "strongest_line_cm-1": 403, "strongest_line_percent_of_area": 34, "strongest_line_efficiency_1e-9_per_cm_per_sr": 500, "total_efficiency_1e-9_per_cm_per_sr": 1500, "lines": [{"frequency_cm-1": 46, "symmetry": "A", "area_percent_of_strongest": null, "kinetic_energy_and_motion": "Er 84%"}, {"frequency_cm-1": 71, "symmetry": "A", "area_percent_of_strongest": 9, "kinetic_energy_and_motion": "Cu 80%, Er 16%"}, {"frequency_cm-1": 75, "symmetry": "E2", "area_percent_of_strongest": 4, "kinetic_energy_and_motion": "Er 93%"}, {"frequency_cm-1": 75, "symmetry": "E1", "area_percent_of_strongest": "<1", "kinetic_energy_and_motion": "Er 94%"}, {"frequency_cm-1": 84, "symmetry": "E2", "area_percent_of_strongest": "<1", "kinetic_energy_and_motion": "Er 89%"}, {"frequency_cm-1": 101, "symmetry": "E2", "area_percent_of_strongest": 1, "kinetic_energy_and_motion": "Er 94%"}, {"frequency_cm-1": 102, "symmetry": "E1", "area_percent_of_strongest": "<1", "kinetic_energy_and_motion": "Er 83%"}, {"frequency_cm-1": 118, "symmetry": "E2", "area_percent_of_strongest": "<1", "kinetic_energy_and_motion": "Cu 60%, S 33%"}, {"frequency_cm-1": 129, "symmetry": "E1", "area_percent_of_strongest": 9, "kinetic_energy_and_motion": "Cu 45%, Er 30%, S 24%"}, {"frequency_cm-1": 137, "symmetry": "E1", "area_percent_of_strongest": 11, "kinetic_energy_and_motion": "S 58%, Si 21%"}, {"frequency_cm-1": 138, "symmetry": "A", "area_percent_of_strongest": 26, "kinetic_energy_and_motion": "Er 80%, S 17%"}, {"frequency_cm-1": 153, "symmetry": "A", "area_percent_of_strongest": 11, "kinetic_energy_and_motion": "S 64%, Er 24%"}, {"frequency_cm-1": 159, "symmetry": "E2", "area_percent_of_strongest": 4, "kinetic_energy_and_motion": "S 59%, Si 27%"}, {"frequency_cm-1": 175, "symmetry": "A", "area_percent_of_strongest": 9, "kinetic_energy_and_motion": "S 69%, Er 24%"}, {"frequency_cm-1": 179, "symmetry": "E1", "area_percent_of_strongest": 22, "kinetic_energy_and_motion": "S 90%"}, {"frequency_cm-1": 190, "symmetry": "E2", "area_percent_of_strongest": "<1", "kinetic_energy_and_motion": "S 96%"}, {"frequency_cm-1": 206, "symmetry": "E1", "area_percent_of_strongest": 3, "kinetic_energy_and_motion": "S 95%"}, {"frequency_cm-1": 222, "symmetry": "A", "area_percent_of_strongest": 3, "kinetic_energy_and_motion": "S 90%"}, {"frequency_cm-1": 226, "symmetry": "E2", "area_percent_of_strongest": 5, "kinetic_energy_and_motion": "S 97%"}, {"frequency_cm-1": 234, "symmetry": "E1", "area_percent_of_strongest": 31, "kinetic_energy_and_motion": "S 95%"}, {"frequency_cm-1": 234, "symmetry": "E2", "area_percent_of_strongest": "<1", "kinetic_energy_and_motion": "S 95%"}, {"frequency_cm-1": 242, "symmetry": "A", "area_percent_of_strongest": 1, "kinetic_energy_and_motion": "S 96%"}, {"frequency_cm-1": 260, "symmetry": "E1", "area_percent_of_strongest": 4, "kinetic_energy_and_motion": "S 83%"}, {"frequency_cm-1": 264, "symmetry": "E2", "area_percent_of_strongest": 2, "kinetic_energy_and_motion": "S 93%"}, {"frequency_cm-1": 295, "symmetry": "A", "area_percent_of_strongest": 3, "kinetic_energy_and_motion": "S 83%, Si 16%"}, {"frequency_cm-1": 296, "symmetry": "E2", "area_percent_of_strongest": 7, "kinetic_energy_and_motion": "S 92%"}, {"frequency_cm-1": 306, "symmetry": "E1", "area_percent_of_strongest": 2, "kinetic_energy_and_motion": "S 97%"}, {"frequency_cm-1": 333, "symmetry": "A", "area_percent_of_strongest": 4, "kinetic_energy_and_motion": "S 98%; stretches Cu–S"}, {"frequency_cm-1": 341, "symmetry": "E2", "area_percent_of_strongest": 10, "kinetic_energy_and_motion": "S 77%, Cu 22%; stretches Cu–S"}, {"frequency_cm-1": 346, "symmetry": "E1", "area_percent_of_strongest": 5, "kinetic_energy_and_motion": "S 77%, Cu 22%; stretches Cu–S"}, {"frequency_cm-1": 403, "symmetry": "A", "area_percent_of_strongest": 100, "kinetic_energy_and_motion": "S 100%"}, {"frequency_cm-1": 505, "symmetry": "E1", "area_percent_of_strongest": 1, "kinetic_energy_and_motion": "Si 60%, S 40%; stretches Si–S"}, {"frequency_cm-1": 524, "symmetry": "E2", "area_percent_of_strongest": 4, "kinetic_energy_and_motion": "Si 60%, S 40%; stretches Si–S"}, {"frequency_cm-1": 553, "symmetry": "A", "area_percent_of_strongest": 2, "kinetic_energy_and_motion": "Si 60%, S 40%; stretches Si–S"}], "optical_modes_by_where_symmetry_allows_them": {"Raman": "12E2", "Raman and infrared": "11A + 11E1", "neither Raman nor infrared": "12B"}, "mean_electronic_permittivity": 6.89}, "ground_state": {"method": "r²SCAN", "program": "our DFT code", "energy_above_hull_meV_per_atom": 0, "magnetic_order_without_4f_moments": "none"}, "notes_on_the_results": {"notes": ["Its lines under 50 cm⁻¹ aren't counted among the strongest, in the shares or in the efficiencies. They lie close to the laser's own line, and their areas go nearly as the inverse square of an unsure frequency. As calculated, and in percent of the strongest line above 50 cm⁻¹, the area is 5 at 46 cm⁻¹.", "In the vibration at 403 cm⁻¹, with the largest move of an atom taken as 0.1 Å, the first-order changes of length include +0.09 to +0.10 Å for Si–S (2.10 to 2.13 Å long) and −0.06 to +0.01 Å for Er–S (2.72 to 3.17 Å long, and changing most at 2.99).", "For the three strongest lines above 50 cm⁻¹, the sites with at least 15% of the kinetic energy are: S3 (75%) and S1 (24%) in the A line at 403 cm⁻¹; S3 (54%) and S2 (28%) in the E1 line at 234 cm⁻¹; Er (80%) in the A line at 138 cm⁻¹. An element's sites are numbered in the structure's order.", "With a least direct gap of only 2.41 eV in r²SCAN, the Raman strengths are rough, and in our test a gap of 1.2 eV gave ZnO the wrong strongest line. They grow fast as a gap narrows, so any error in the gap shows in them, and a laser of 2.33 eV that is near the real gap, or above it, gives other strengths, by resonance.", "Polar modes are given at their transverse frequencies, with only the Raman area that is scattered within about 15 cm⁻¹ of those. Their longitudinal and oblique waves scatter at other frequencies, up to 572 cm⁻¹, and are left out of the lines, the total and the shares."]}, "run_times": {"this_property": ["Our DFT code, r²SCAN DFPT Γ-point phonons, permittivity and Born charges with their ground state (24 atoms, 45 k-points, 288-point k-mesh for the field's response in a reduced basis): 8.5 min on 16 vCPUs (AMD EPYC).", "Our DFT code, r²SCAN DFPT Raman tensors and χ⁽²⁾ with their ground state (24 atoms, 36 k-points, 288-point k-mesh for the field's response in a reduced basis): 1.8 h on 16 vCPUs (Intel Xeon).", "Together these used 32 vCPU-hours."]}}